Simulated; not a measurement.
{"series": "The ions of Ti(vinyl)X3, in the gas", "what_changes": "the ligand X", "about": "These values are gathered from the members' own records, and the series may have further members that aren't given here. A pair of members is compared in the methods that have both. The methods disagree on it if two put it in opposite orders, each by more than any stated margin, and it's otherwise too close to tell if one is within that margin. Signs are counted likewise. A percentage is null where the mean size is within the margin. Agreement between methods doesn't show that they're right.", "quantities": [{"quantity": "the vertical ionisation energy, in eV", "methods_and_checks": ["Single points in PySCF, in a triple-zeta basis with diffuse functions (quadruple zeta for CCSD(T)), on ωB97X-D3(BJ) structures, with a shared spin–orbit shift and, unless the value is vertical, zero-point energy. A member may never have been made. The check that follows covers only the members that are marked as within it. On 24 measured vertical ionisation energies of transition metals' compounds (d⁰ and d¹⁰ halides and oxides, metallocenes and two carbonyls), ωB97M-V is off by a mean of 0.22 eV (2.3%), which passes the limit of 5% that was set beforehand, as do its trends."], "members": [{"member": "Ti(vinyl)Cl3 (X = Cl)", "ωB97M-V": 10.55, "PBE0-D3(BJ)": 10.39, "r²SCAN-D4": 10.23, "B2GP-PLYP-D3(BJ)": 10.54, "CCSD(T)": 10.71}, {"member": "Ti(vinyl)(NMe2)3 (X = NMe2, dimethylamido)", "ωB97M-V": 7.9, "PBE0-D3(BJ)": 7.55, "r²SCAN-D4": 7.22, "B2GP-PLYP-D3(BJ)": 7.83}, {"member": "Ti(vinyl)(OMe)3 (X = OMe, methoxo)", "ωB97M-V": 9.25, "PBE0-D3(BJ)": 9.03, "r²SCAN-D4": 8.73, "B2GP-PLYP-D3(BJ)": 9.21}], "agreement": {"margin": 0.05, "all methods": {"on_each_member's_sign": {"agree": 3, "disagree": 0}, "on_each_pair's_order": {"agree": 3, "disagree": 0}}, "PBE0-D3(BJ) against ωB97M-V": {"on_each_member's_sign": {"agree": 3, "disagree": 0}, "on_each_pair's_order": {"agree": 3, "disagree": 0}, "mean_difference": -0.243, "mean_absolute_difference_as_percent_of_the_mean_size": 2.6, "mean_absolute_difference_in_changes_between_members_as_percent_of_their_mean_size": 7.2}, "r²SCAN-D4 against ωB97M-V": {"on_each_member's_sign": {"agree": 3, "disagree": 0}, "on_each_pair's_order": {"agree": 3, "disagree": 0}, "mean_difference": -0.507, "mean_absolute_difference_as_percent_of_the_mean_size": 5.5, "mean_absolute_difference_in_changes_between_members_as_percent_of_their_mean_size": 13.6}, "B2GP-PLYP-D3(BJ) against ωB97M-V": {"on_each_member's_sign": {"agree": 3, "disagree": 0}, "on_each_pair's_order": {"agree": 3, "disagree": 0}, "mean_difference": -0.04, "mean_absolute_difference_as_percent_of_the_mean_size": 0.4, "mean_absolute_difference_in_changes_between_members_as_percent_of_their_mean_size": 2.3}}}, {"quantity": "the adiabatic ionisation energy, in eV", "methods_and_checks": ["Single points in PySCF, in a triple-zeta basis with diffuse functions (quadruple zeta for CCSD(T)), on ωB97X-D3(BJ) structures, with a shared spin–orbit shift and, unless the value is vertical, zero-point energy. A member may never have been made. Each ion has the lowest form that any start reached. Other isomers weren't searched for, and may lie lower. The check that follows covers only the members that are marked as within it. On 23 measured adiabatic ionisation energies of transition metals' compounds (small oxides, carbonyls, Cp compounds and three monofluorides), ωB97M-V is off by a mean of 0.22 eV (2.9%), which passes the limit of 5% that was set beforehand, as do its trends."], "members": [{"member": "Ti(vinyl)Cl3 (X = Cl)", "note": "Ti(vinyl)Cl3⁺ has 1 new C–Cl contact at a bonding distance (1.75 Å). So this value isn't comparable with an intact ion's. ωB97M-V is 0.40 eV from CCSD(T) for this value, so the main value is unsure.", "ωB97M-V": 8.77, "PBE0-D3(BJ)": 8.82, "r²SCAN-D4": 9.1, "B2GP-PLYP-D3(BJ)": 9.14, "CCSD(T)": 9.17}, {"member": "Ti(vinyl)(NMe2)3 (X = NMe2, dimethylamido)", "note": "Ti(vinyl)(NMe2)3⁺ has 1 new Ti–C contact at a bonding distance (2.36 Å) and 1 new Ti–H contact at a bonding distance (2.09 Å). So this value isn't comparable with an intact ion's.", "ωB97M-V": 7.07, "PBE0-D3(BJ)": 6.9, "r²SCAN-D4": 6.77, "B2GP-PLYP-D3(BJ)": 7.01}, {"member": "Ti(vinyl)(OMe)3 (X = OMe, methoxo)", "ωB97M-V": 8.1, "PBE0-D3(BJ)": 7.95, "r²SCAN-D4": 7.8, "B2GP-PLYP-D3(BJ)": 7.92}], "agreement": {"margin": 0.05, "all methods": {"on_each_member's_sign": {"agree": 3, "disagree": 0}, "on_each_pair's_order": {"agree": 3, "disagree": 0}}, "PBE0-D3(BJ) against ωB97M-V": {"on_each_member's_sign": {"agree": 3, "disagree": 0}, "on_each_pair's_order": {"agree": 3, "disagree": 0}, "mean_difference": -0.09, "mean_absolute_difference_as_percent_of_the_mean_size": 1.5, "mean_absolute_difference_in_changes_between_members_as_percent_of_their_mean_size": 12.9}, "r²SCAN-D4 against ωB97M-V": {"on_each_member's_sign": {"agree": 3, "disagree": 0}, "on_each_pair's_order": {"agree": 3, "disagree": 0}, "mean_difference": -0.09, "mean_absolute_difference_as_percent_of_the_mean_size": 3.9, "mean_absolute_difference_in_changes_between_members_as_percent_of_their_mean_size": 37.1}, "B2GP-PLYP-D3(BJ) against ωB97M-V": {"on_each_member's_sign": {"agree": 3, "disagree": 0}, "on_each_pair's_order": {"agree": 3, "disagree": 0}, "mean_difference": 0.0433, "mean_absolute_difference_as_percent_of_the_mean_size": 2.5, "mean_absolute_difference_in_changes_between_members_as_percent_of_their_mean_size": 32.4}}}, {"quantity": "the adiabatic electron affinity, in eV", "methods_and_checks": ["Single points in PySCF, in a triple-zeta basis with diffuse functions (quadruple zeta for CCSD(T)), on ωB97X-D3(BJ) structures, with a shared spin–orbit shift and, unless the value is vertical, zero-point energy. A member may never have been made. Each ion has the lowest form that any start reached. Other isomers weren't searched for, and may lie lower. The check that follows covers only the members that are marked as within it. On 36 measured adiabatic electron affinities of transition metals' compounds (mostly oxides and carbonyls, with only two halides), ωB97M-V is off by a mean of 0.20 eV (9.8%), which passes the limit of 12% that was set beforehand, as do its trends."], "members": [{"member": "Ti(vinyl)Cl3 (X = Cl)", "ωB97M-V": 2.6, "PBE0-D3(BJ)": 2.38, "r²SCAN-D4": 2.09, "B2GP-PLYP-D3(BJ)": 2.2, "CCSD(T)": 2.3}, {"member": "Ti(vinyl)(NMe2)3 (X = NMe2, dimethylamido)", "ωB97M-V": 0.62, "PBE0-D3(BJ)": 0.5, "r²SCAN-D4": 0.32, "B2GP-PLYP-D3(BJ)": 0.21}, {"member": "Ti(vinyl)(OMe)3 (X = OMe, methoxo)", "ωB97M-V": 0.66, "PBE0-D3(BJ)": 0.53, "r²SCAN-D4": 0.36, "B2GP-PLYP-D3(BJ)": 0.3}], "agreement": {"margin": 0.05, "all methods": {"on_each_member's_sign": {"agree": 3, "disagree": 0}, "on_each_pair's_order": {"agree": 2, "disagree": 0, "too_close_to_tell": 1}}, "PBE0-D3(BJ) against ωB97M-V": {"on_each_member's_sign": {"agree": 3, "disagree": 0}, "on_each_pair's_order": {"agree": 2, "disagree": 0, "too_close_to_tell": 1}, "mean_difference": -0.157, "mean_absolute_difference_as_percent_of_the_mean_size": 12.1, "mean_absolute_difference_in_changes_between_members_as_percent_of_their_mean_size": 5.1}, "r²SCAN-D4 against ωB97M-V": {"on_each_member's_sign": {"agree": 3, "disagree": 0}, "on_each_pair's_order": {"agree": 2, "disagree": 0, "too_close_to_tell": 1}, "mean_difference": -0.37, "mean_absolute_difference_as_percent_of_the_mean_size": 28.6, "mean_absolute_difference_in_changes_between_members_as_percent_of_their_mean_size": 10.6}, "B2GP-PLYP-D3(BJ) against ωB97M-V": {"on_each_member's_sign": {"agree": 3, "disagree": 0}, "on_each_pair's_order": {"agree": 2, "disagree": 0, "too_close_to_tell": 1}, "mean_difference": -0.39, "mean_absolute_difference_as_percent_of_the_mean_size": 30.2, "mean_absolute_difference_in_changes_between_members_as_percent_of_their_mean_size": 2.5}}}, {"quantity": "the peak of the total cross section for ionisation by electrons, in Å²", "methods_and_checks": ["The binary-encounter-Bethe (BEB) model, on PySCF's Hartree–Fock orbitals with its threshold moved to DFT's ionisation energy, or on G₀W₀'s levels from ωB97X-D3(BJ). Both have core potentials beyond Ne. On 1 measured peak cross section of a transition metal's compound, BEB on Hartree–Fock's levels is off by 0.30 Å² (2.0%), but that is too few to judge."], "members": [{"member": "Ti(vinyl)Cl3 (X = Cl)", "BEB on Hartree–Fock's levels": 16.3, "BEB on G₀W₀'s levels": 18.7}, {"member": "Ti(vinyl)(NMe2)3 (X = NMe2, dimethylamido)", "BEB on Hartree–Fock's levels": 31.6, "BEB on G₀W₀'s levels": 36.6}, {"member": "Ti(vinyl)(OMe)3 (X = OMe, methoxo)", "BEB on Hartree–Fock's levels": 20.6, "BEB on G₀W₀'s levels": 24.1}], "agreement": {"BEB on G₀W₀'s levels against BEB on Hartree–Fock's levels": {"on_each_member's_sign": {"agree": 3, "disagree": 0}, "on_each_pair's_order": {"agree": 3, "disagree": 0}, "mean_difference": 3.63, "mean_absolute_difference_as_percent_of_the_mean_size": 15.9, "mean_absolute_difference_in_changes_between_members_as_percent_of_their_mean_size": 17.0}}}, {"quantity": "the mean static electronic polarisability, in Å³", "methods_and_checks": ["ωB97M-V without its VV10 term, in PySCF, with all electrons in x2c-TZVPPall and diffuse functions. The polarisability is the electronic part alone, from the dipole in small static fields. The check that follows covers only the members that are marked as within it. On 16 measured polarisabilities (of hydrides, halides, three metallocenes and OsO4), ωB97M-V is off by a mean of 0.31 Å³ (3.6%), which passes the limit of 6% that was set beforehand, as do its trends."], "members": [{"member": "Ti(vinyl)Cl3 (X = Cl)", "ωB97M-V": 15.8}, {"member": "Ti(vinyl)(NMe2)3 (X = NMe2, dimethylamido)", "ωB97M-V": 25.9}, {"member": "Ti(vinyl)(OMe)3 (X = OMe, methoxo)", "ωB97M-V": 17.9}]}]}